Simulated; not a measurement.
{"formula": "Hf4ZrN4", "space_group": "I4/m", "property": "orbital make-up of the electronic states", "method": {"name": "r²SCAN, with Löwdin's projections of the states", "program": "our DFT code", "known_error": "In our tests on 61 crystals, our DFT code and VASP agreed within 0.05 eV on a centre and 1 point on a share nine times in ten, but another choice of orbitals often changes a share by 10 to 60% of itself, and typically moves a centre by 0.1 eV, or by 0.3 for an early metal's d and 0.7 for a metal's p."}, "notes": ["Our DFT code projects the states on free atoms' orbitals, made orthogonal by Löwdin's method, and our own script averages over energy, so counts and shares are approximate.", "A shell's centre is the mean energy of the middle 80% of its filled states, over all its element's atoms, and its marks are the means around their 10% and 90% points. Its count includes its share of the bonds, so a formally empty shell has one too.", "What a shell has below the lowest energy that is counted, as in the 2s bands of N, O and F, is left out, so its count can be short.", "Energies are from the Fermi level, and states are counted down to −12 eV. A shell may have gaps between its marks, so its centre is a mean and needn't be a level. Weight in a distant band can pull a mark far out, and the centre too.", "Densities of states are of both spins, and are converged to about 5%, except beside narrow peaks and in dips. Those at the Fermi level are averaged over about 0.1 eV, so beside a steep edge they take in its tail.", "The rest of the states lies in shells that aren't named, such as most elements' outer s, or in no orbital, as between the atoms. Most metals' empty p shells aren't projected on, so their neighbours' counts and shares take in part of that weight.", "These states are calculated without spin–orbit coupling, which would split Hf 5d."], "structure": {"cell": {"a": 7.207, "c": 4.5}, "sites": [["Hf", "8h", 0.1923, 0.3934, 0], ["Zr", "2a", 0, 0, 0], ["N", "8h", 0.1008, 0.6932, 0]], "relaxed_in": "r²SCAN", "starting_structure": "a calculated one from the Alexandria database"}, "values": {"filled_shells": {"Hf 5d": {"electrons_per_atom": 2.5, "centre_eV": -3.96, "lower_mark_eV": -7.0, "upper_mark_eV": -0.6}, "Zr 4d": {"electrons_per_atom": 2.9, "centre_eV": -2.58, "lower_mark_eV": -6.4, "upper_mark_eV": -0.4}, "N 2p": {"electrons_per_atom": 4.1, "centre_eV": -5.65, "lower_mark_eV": -7.3, "upper_mark_eV": -4.1}}, "states_at_the_fermi_level_per_eV_per_atom": 0.42, "mean_states_per_eV_per_atom_in_ranges_from_the_fermi_level": {"−1.5 to 0 eV": 0.31, "−0.3 to 0 eV": 0.34, "0 to 0.3 eV": 0.43, "0 to 1.5 eV": 0.36}, "shares_at_the_fermi_level_percent": {"Hf 5d": 55, "Zr 4d": 26, "N 2p": 13, "the rest": 6}, "states_at_the_fermi_level_per_eV_per_atom_of_its_element": {"Hf 5d": 0.51, "Zr 4d": 0.99, "N 2p": 0.12}}, "ground_state": {"method": "r²SCAN", "program": "our DFT code", "energy_above_hull_meV_per_atom": 46, "magnetic_order": "none"}, "notes_on_the_results": {"notes": ["Within 1.5 eV of the Fermi level the density of states, per eV and atom and averaged over about 0.1 eV, is highest (0.44) at +0.20 eV. Within 1.5 eV of the Fermi level it is lowest (0.23) at −1.15 eV."]}, "run_times": {"this_property": ["Our DFT code, r²SCAN single point with density of states (9 atoms, 9×9×9 k-mesh, 17×17×17 k-mesh for the density of states): 32 s on 16 vCPUs (AMD EPYC)."]}}